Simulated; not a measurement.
{"formula": "Cs2U2SnTe6", "space_group": "C2/m", "property": "electric field gradients and quadrupole couplings", "method": {"name": "r²SCAN+rVV10", "program": "dft", "known_error": "In our tests on 74 crystals, none a known magnet or with a U, 83 quadrupole couplings lay typically 10% from the measured ones, but small ones can be far off, and in four salts with nearly degenerate d orbitals Fe's Mössbauer splittings were mostly 1.6 to 3 times too large."}, "notes": ["The gradients are for atoms at rest. Vzz is the tensor's principal value of largest size. A coupling is the size of eQVzz/h, for the isotope's tabulated quadrupole moment Q (Stone, IAEA, INDC(NDS)-0833, 2021). A site's number counts its element's sites in the structure's order.", "Spin–orbit coupling is left out, which can move the gradients at and beside U, Sn and Te. In our tests it moved some heavy elements' by next to nothing, and Bi's in Bi₂Se₃ by over half.", "The gradients are those of the magnetic state, whose order, uneven filling of the orbitals or slight distortion can give a site a gradient or an asymmetry that the structure's symmetry forbids. Where it makes a site's atoms differ, the largest is given. An NQR line leaves out the hyperfine field of that order, which would split it.", "The remaining notes are on the crystal's structure and ground state.", "A partly filled 5f shell has several states in r²SCAN, and a calculation can end in one that is up to 0.1 eV per atom above the lowest, with another gap and another ranking of the magnetic orders.", "The ground state's moments on uranium are the spins alone, without the orbital moments that spin–orbit coupling brings. The real moments on uranium, and their order, may be quite different, or they may vanish.", "Spin–orbit coupling, which is left out, splits the 5f bands of uranium, and may change the band gap markedly.", "r²SCAN+rVV10 can choose the wrong magnetic order, or give one to a crystal that really has none."], "caution": "The crystal's structure or ground state is in some doubt; see the notes after the results.", "structure": {"cell": {"a": 7.769, "b": 13.497, "c": 9.325, "beta": 105.45}, "sites": [["Cs", "4g", 0, 0.1612, 0], ["U", "4h", 0, 0.3326, 0.5], ["Sn", "2c", 0, 0, 0.5], ["Te", "4i", 0.2878, 0, 0.3085], ["Te", "8j", 0.2347, 0.1713, 0.6903]], "relaxed_in": "r²SCAN+rVV10", "starting_structure": "a calculated one from the Alexandria database"}, "values": {"sites": {"Cs": {"Vzz_1e21_V_per_m2": -7.84, "asymmetry": 0.25, "Vzz_axis": "at 43° to its shortest bond (to Te)", "isotope": "133Cs", "quadrupole_coupling_size_MHz": 0.65, "highest_NQR_line_MHz": 0.138}, "U": {"Vzz_1e21_V_per_m2": null}, "Sn": {"Vzz_1e21_V_per_m2": -3.07, "asymmetry": 0.1}, "Te1": {"Vzz_1e21_V_per_m2": 14.2, "asymmetry": 0.21}, "Te2": {"Vzz_1e21_V_per_m2": 13.6, "asymmetry": 0.42}}}, "ground_state": {"method": "r²SCAN+rVV10", "program": "dft", "energy_above_hull_meV_per_atom": 20, "magnetic_order": "ferromagnetic", "kind_of_order_is_decided_in_this_method": false}, "notes_on_the_results": {"notes": ["In 10²¹ V/m², Vzz comes out as −3.39 (asymmetry 0.63) at U. That isn't given as a value, since the f shell may be partly filled, and this calculation can't be relied on for which of its orbitals are filled.", "The remaining notes are on the crystal's structure and ground state.", "The magnetic order is undecided, since the states that were compared may fill their orbitals differently.", "The gap depends on the magnetic order: on the k-points of the final runs in r²SCAN+rVV10, an order with opposed spins at +10.1 meV per U has a gap about 0.3 eV wider than the given order's.", "In r²SCAN+rVV10, a gap as narrow as this crystal's is often half the real one, or less."]}, "run_times": {"this_property": ["r²SCAN+rVV10 single point with electric field gradients (11 atoms, 100 k-points, spin-polarised): 2.4 min on 16 vCPUs (Intel Xeon)."]}}